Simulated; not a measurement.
{"formula": "Y3Zn3Ge", "space_group": "Imm2", "property": "electric field gradients and quadrupole couplings", "method": {"name": "r²SCAN", "program": "dft", "known_error": "In our tests on 74 crystals, none a known magnet or with a U, 83 quadrupole couplings lay typically 10% from the measured ones, but small ones can be far off, and in four salts with nearly degenerate d orbitals Fe's Mössbauer splittings were mostly 1.6 to 3 times too large."}, "notes": ["The gradients are for atoms at rest. Vzz is the tensor's principal value of largest size. A coupling is the size of eQVzz/h, for the isotope's tabulated quadrupole moment Q (Stone, IAEA, INDC(NDS)-0833, 2021). A site's number counts its element's sites in the structure's order.", "The gradients are those of the magnetic state, whose order, uneven filling of the orbitals or slight distortion can give a site a gradient or an asymmetry that the structure's symmetry forbids. Where it makes a site's atoms differ, the largest is given. An NQR line leaves out the hyperfine field of that order, which would split it.", "The remaining notes are on the crystal's structure and ground state.", "r²SCAN can give a metal moments that are too large, or that the real one lacks, and can choose the wrong order."], "caution": "Some of these results are doubtful; see the notes after them.", "structure": {"cell": {"a": 4.025, "b": 4.125, "c": 18.788}, "sites": [["Y", "2a", 0, 0, 0], ["Y", "2a", 0, 0, 0.375], ["Y", "2b", 0, 0.5, 0.1799], ["Zn", "2a", 0, 0, 0.5437], ["Zn", "2a", 0, 0, 0.8261], ["Zn", "2b", 0, 0.5, 0.7516], ["Ge", "2b", 0, 0.5, 0.6213]], "relaxed_in": "r²SCAN", "starting_structure": "a calculated one from the Alexandria database"}, "values": {"sites": {"Y1": {"Vzz_1e21_V_per_m2": 0.9, "asymmetry": 0.09}, "Y2": {"Vzz_1e21_V_per_m2": 1.89, "asymmetry": 0.26}, "Y3": {"Vzz_1e21_V_per_m2": -0.5, "asymmetry": 0.44}, "Zn1": {"Vzz_1e21_V_per_m2": -2.34, "asymmetry": 0.78, "Vzz_axis": "along c", "isotope": "67Zn", "quadrupole_coupling_size_MHz": 6.9, "highest_NQR_line_MHz": 1.89}, "Zn2": {"Vzz_1e21_V_per_m2": 5.49, "asymmetry": 0.53, "Vzz_axis": "along a", "isotope": "67Zn", "quadrupole_coupling_size_MHz": 16.2, "highest_NQR_line_MHz": 4.63}, "Zn3": {"Vzz_1e21_V_per_m2": 4.18, "asymmetry": 0.91, "Vzz_axis": "along a", "isotope": "67Zn", "quadrupole_coupling_size_MHz": 12.3, "highest_NQR_line_MHz": 3.31}, "Ge": {"Vzz_1e21_V_per_m2": -4.43, "asymmetry": 0.25, "isotope": "73Ge", "quadrupole_coupling_size_MHz": 21.0, "highest_NQR_line_MHz": 3.48}}}, "ground_state": {"method": "r²SCAN", "program": "dft", "energy_above_hull_meV_per_atom": 98, "magnetic_order": "antiferromagnetic", "kind_of_order_is_decided_in_this_method": false}, "notes_on_the_results": {"notes": ["At Y1, Y2, Y3 and Ge, a coarser mesh of k-points may change the gradient by up to a quarter, or by 0.04 × 10²¹ V/m² where it is small.", "Where the asymmetry is near 1, Vzz's sign and axis say little.", "The remaining notes are on the crystal's structure and ground state.", "The magnetic order is undecided, since the lowest states are too close to rank with confidence."]}, "run_times": {"this_property": ["r²SCAN single point with electric field gradients, 2 runs (14 atoms, spin-polarised): 52 s (288 k-points) and 1.9 min (624 k-points) on 16 vCPUs (Intel Xeon)."]}}